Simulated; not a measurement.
{"formula": "Ca2ScIrO6", "space_group": "P2_1/c", "property": "band gap", "method": {"name": "HSE06, without phonons or spin–orbit coupling", "program": "dft", "known_error": "In our one test on a magnet of a 4d or 5d metal HSE06's gap was about 2 eV wider than the measured one, and in 44 magnetic insulators of 3d metals it missed by 0.7 eV on average."}, "notes": ["The least direct gap is taken within one spin.", "HSE06 with spin–orbit coupling isn't set up here for magnets.", "Spin–orbit coupling, which is left out, may change this gap.", "An atomic sphere holds only a third to three quarters of a 4d or 5d ion's spin.", "Coordinates of k are in the reciprocal axes of the conventional cell.", "The remaining notes are on the crystal's structure and ground state.", "Without a U, r²SCAN can turn an insulating oxide or halide with moments into a metal.", "The magnetic orders were compared without spin–orbit coupling, which is strong on Ir, and can change which is lowest.", "r²SCAN can give a metal moments that are too large, or that the real one lacks, and can choose the wrong order."], "caution": "Some of these results are doubtful; see the notes after them.", "values": {"band_gap_eV": 0.58, "gap_type": "indirect", "valence_top_at": "zone-boundary point k = (0, 0.5, 0)", "conduction_bottom_at": "Γ", "least_direct_gap_eV": 1.02, "least_direct_gap_at": "Γ", "band_gap_with_spin_orbit_eV": null, "sizes_of_the_largest_moments_within_atomic_spheres_μB": {"Ir": 0.93, "O": 0.12}}, "structure": {"cell": {"a": 5.443, "b": 5.61, "c": 9.472, "beta": 124.76}, "sites": [["Ca", "4e", 0.2637, 0.0543, 0.7498], ["Sc", "2a", 0, 0, 0], ["Ir", "2d", 0.5, 0, 0.5], ["O", "4e", 0.1648, 0.0286, 0.2579], ["O", "4e", 0.2567, 0.6976, 0.0477], ["O", "4e", 0.3572, 0.2118, 0.0498]], "relaxed_in": "r²SCAN", "starting_structure": "a calculated one from the Alexandria database"}, "ground_state": {"method": "r²SCAN", "program": "dft", "energy_above_hull_meV_per_atom": 0, "band_gap_eV": 0.0, "band_gap_with_spin_orbit_eV": 0.0, "magnetic_order": "ferromagnetic"}, "notes_on_the_results": {"notes": ["Both edges belong to the minority spin.", "HSE06 can hold up moments and open a false gap in a compound of a 4d or 5d metal that is really a metal, as many ruthenates and molybdates are.", "The structure was relaxed as a metal's, since r²SCAN leaves it no gap.", "The remaining notes are on the crystal's structure and ground state.", "The gap depends on the magnetic order: on the k-points of the final runs in r²SCAN, an order with opposed spins at +8.5 meV per Ir has a gap of about 0.3 eV, where the given order has none.", "Spin–orbit coupling takes the ground state's density of states at the Fermi level from 0.32 to 0.25 per eV per atom.", "By the formula's charges, its Ir has four 5d electrons, and in an octahedron spin–orbit coupling usually leaves such an ion with no moment (J = 0). So the real crystal may well have no moments on Ir, and no order of them. In our tests K₂OsBr₆ and Ba₂YIrO₆ kept their moments even with the coupling, though both are really non-magnetic (Warzanowski et al., doi:10.1103/PhysRevB.108.125120, 2023; and Hammerath et al., arXiv:1707.06027, 2017)."]}, "run_times": {"this_property": ["HSE06 single point with band energies, 3 runs (20 atoms, 64 k-points, spin-polarised): from 2.3 min to 2.9 min (both of those: bands at 8 k-points) on 16 vCPUs (AMD EPYC), summing to 7.8 min.", "PBEsol+U single point, 6 runs (20 atoms, 12 k-points, spin-polarised): 11 to 15 s each on 4 vCPUs (AMD EPYC), summing to 81 s.", "PBEsol+U search for the lowest filling of the orbitals (20 atoms, 12 k-points, spin-polarised, light settings): 4.3 min on 4 vCPUs (AMD EPYC).", "Together these used 2.5 vCPU-hours."]}}